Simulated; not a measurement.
{"formula": "LaIrF6", "space_group": "Fm-3m", "property": "Mössbauer parameters", "of": {"nucleus": "193Ir"}, "method": {"name": "r²SCAN", "program": "dft", "known_error": "In our tests its isomer shifts missed 7 measured ones by 0.12 mm/s on average, of a range of 2.5, but none was in an alloy."}, "notes": ["The parameters are for atoms at rest. They are calculated with harder PAW data than usual. Velocities are for the γ ray of 73 keV.", "The isomer shift is against Ir metal, from the density at the nucleus by a straight line that is fitted to the measured shifts of 7 sites. So few sites make the known error itself unsure, and five of them are complex ions, which we calculated in salts of our own choice.", "The values leave out spin–orbit coupling.", "The remaining notes are on the crystal's structure and ground state.", "In our tests on compounds of Rh, Ir, Pd, Pt or Au with oxygen or a halogen, the gap in r²SCAN was typically 30 to 50% narrower than HSE06's, which may itself be too wide.", "With spin–orbit coupling a gap in r²SCAN is usually too narrow, so it needn't be nearer the real one than the gap without."], "structure": {"cell": {"a": 8.646}, "sites": [["La", "4a", 0, 0, 0], ["Ir", "4b", 0.5, 0.5, 0.5], ["F", "24e", 0.2685, 0, 0]], "relaxed_in": "r²SCAN", "starting_structure": "a calculated one from the Alexandria database"}, "values": {"sites": {"Ir": {"isomer_shift_mm_per_s": -3.25, "quadrupole_splitting_mm_per_s": 0}}}, "ground_state": {"method": "r²SCAN", "program": "dft", "energy_above_hull_meV_per_atom": 105, "magnetic_order": "none"}, "notes_on_the_results": {"notes": ["By Löwdin's projections, Ir's d orbitals hold 7.09 electrons. These counts move charge from anions to cations, so they compare only between sites with like neighbours, and to about 0.03 electron."]}, "run_times": {"this_property": ["r²SCAN single point with electric field gradients (8 atoms, 6×6×6 k-mesh, 800 eV cutoff): 11 s on 4 vCPUs (AMD EPYC).", "r²SCAN single point (8 atoms, 6×6×6 k-mesh): 5 s on 4 vCPUs (AMD EPYC).", "Together these used 64 vCPU-seconds."]}}